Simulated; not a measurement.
{"formula": "Ti4Bi2N", "space_group": "I4/mmm", "property": "electric field gradients and quadrupole couplings", "method": {"name": "r²SCAN", "program": "dft", "known_error": "In our tests on 74 crystals, none a known magnet or with a U, 83 quadrupole couplings lay typically 10% from the measured ones, but small ones can be far off, and in four salts with nearly degenerate d orbitals Fe's Mössbauer splittings were mostly 1.6 to 3 times too large."}, "notes": ["The gradients are for atoms at rest. Vzz is the tensor's principal value of largest size. A coupling is the size of eQVzz/h, for the isotope's tabulated quadrupole moment Q (Stone, IAEA, INDC(NDS)-0833, 2021, and for Bi arXiv:2503.19488). A site's number counts its element's sites in the structure's order. The gradients are calculated with harder PAW data than usual, which can change the gradients at elements other than Bi by about a tenth.", "Spin–orbit coupling is left out, which can move the gradients at and beside Bi. In our tests it moved some heavy elements' by next to nothing, and Bi's in Bi₂Se₃ by over half.", "The gradients are those of the magnetic state, whose order, uneven filling of the orbitals or slight distortion can give a site a gradient or an asymmetry that the structure's symmetry forbids. Where it makes a site's atoms differ, the largest is given. An NQR line leaves out the hyperfine field of that order, which would split it.", "The remaining notes are on the crystal's structure and ground state.", "r²SCAN can give a metal moments that are too large, or that the real one lacks, and can choose the wrong order."], "caution": "Some of these results are doubtful; see the notes after them.", "values": {"sites": {"Ti1": {"Vzz_1e21_V_per_m2": -7.37, "asymmetry": 0.57, "isotope": "49Ti", "quadrupole_coupling_size_MHz": 44.0, "highest_NQR_line_MHz": 9.11}, "Ti2": {"Vzz_1e21_V_per_m2": -3.74, "asymmetry": 0.03, "isotope": "49Ti", "quadrupole_coupling_size_MHz": 22.3, "highest_NQR_line_MHz": 4.79}, "Bi": {"Vzz_1e21_V_per_m2": -4.55, "asymmetry": 0.46, "Vzz_axis": "along c (towards a neighbouring Ti)", "isotope": "209Bi", "quadrupole_coupling_size_MHz": 46.5, "highest_NQR_line_MHz": 7.61}, "N": {"Vzz_1e21_V_per_m2": -1.99, "asymmetry": 0.0, "isotope": "14N", "quadrupole_coupling_size_MHz": 0.985, "highest_NQR_line_MHz": 0.739}}}, "structure": {"cell": {"a": 4.255, "c": 14.291}, "sites": [["Ti", "4c", 0, 0.5, 0], ["Ti", "4e", 0, 0, 0.1389], ["Bi", "4e", 0, 0, 0.3502], ["N", "2a", 0, 0, 0]], "relaxed_in": "r²SCAN", "starting_structure": "a calculated one from the Alexandria database"}, "ground_state": {"method": "r²SCAN", "program": "dft", "energy_above_hull_meV_per_atom": 68, "magnetic_order": "antiferromagnetic"}, "notes_on_the_results": {"notes": ["At Bi, a coarser mesh of k-points changes the gradient by 11%.", "By Löwdin's projections, Bi's p orbital along the axis of Vzz holds 1.34 electrons, and the two across it 1.29 each on average. These counts move charge from anions to cations, so they compare only between sites with like neighbours, and to about 0.03 electron. In our tests an imbalance of under 0.2 electron followed the gradient poorly.", "At Ti1, Ti2 and N, a coarser mesh of k-points may change the gradient by up to a quarter, or by 0.04 × 10²¹ V/m² where it is small."]}, "run_times": {"this_property": ["r²SCAN single point with electric field gradients, 2 runs (14 atoms, spin-polarised, 800 eV cutoff): 4.5 min (384 k-points) and 6.0 min (726 k-points) on 16 vCPUs (Intel Xeon).", "r²SCAN single point (14 atoms, 392 k-points, spin-polarised): 34 s on 16 vCPUs (AMD EPYC).", "Together these used 3.0 vCPU-hours."]}}